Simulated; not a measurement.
{"formula": "SrZn2Ge2", "space_group": "I4/mmm", "property": "vacancy", "of": {"defect": "Sr vacancy", "charge": 0}, "method": {"name": "r²SCAN supercell, relaxed in a fixed cell", "program": "dft", "known_error": "In 25 pure metals the vacancy's energy was 0.3 eV from the measured one on average and up to 1.1 eV off; no alloy or metallic compound was checked, and of magnetic compounds only two oxides, whose O vacancies were 0.3 and 0.9 eV too high."}, "notes": ["It is in a supercell of 50 atoms that repeats every 9.8 Å.", "Its cell was run without spin, so no moment was looked for.", "In the compound the chemical potential of Sr is at most its element's, and wherever it is lower, the vacancy costs less by as much."], "structure": {"cell": {"a": 4.394, "c": 10.498}, "sites": [["Sr", "2a", 0, 0, 0], ["Zn", "4d", 0, 0.5, 0.25], ["Ge", "4e", 0, 0, 0.3794]], "relaxed_in": "r²SCAN", "starting_structure": "a calculated one from the Materials Project"}, "values": {"formation_energy_with_its_atom_put_in_its_element_eV": 2.6, "the_same_with_no_atom_moved_eV": 2.73, "element_as": "fcc Sr (space group Fm-3m, ferromagnetic in r²SCAN, unlike the real metal; the moments lower that metal by about 8 meV per Sr atom)", "change_of_net_moment_muB": null}, "ground_state": {"method": "r²SCAN", "program": "dft", "energy_above_hull_meV_per_atom": 0, "magnetic_order": "none"}, "notes_on_the_results": {"notes": ["Relaxing moves the nearest atoms: 10 Ge by between 0.14 Å inwards and 0.10 Å outwards; 8 Zn by between 0.18 Å inwards and 0.01 Å outwards.", "The vacancy is set against the supercell relaxed without it, which lies 0.09 eV under the undistorted crystal. A learned potential (PET-OMat) finds the crystal itself ready to distort, as DFT does, so DFT started from the undistorted crystal. Other minima weren't looked for, and one may be lower."]}, "run_times": {"this_property": ["The learned potential PET-OMat, relaxations of a supercell with a vacancy (49 atoms, 1 defect position): 48 s on 16 vCPUs (AMD EPYC).", "r²SCAN relaxation in a fixed cell, 2 runs (18 k-points): 38 s (50 atoms, 6 steps) and 47 s (49 atoms, 7 steps) on 16 vCPUs (AMD EPYC).", "r²SCAN single point, 4 runs: from 18 s (5 atoms, 1,500 k-points) to 2.2 min (49 atoms, 150 k-points) on 16 vCPUs (AMD EPYC), summing to 4.7 min.", "r²SCAN single point (5 atoms, 180 k-points): 11 s on 4 vCPUs (AMD EPYC).", "Together these used 1.9 vCPU-hours.", "Its runs, timed or not, include those on the perfect crystal, but not any shared ones behind its element's energy."]}}